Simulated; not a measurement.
{"series": "Ag through openings in monolayer 1T-TiS₂", "what_changes": "the opening", "about": "These values are gathered from the members' own records, and the series may have further members that aren't given here. A pair of members is compared in the methods that have both. The methods disagree on it if two put it in opposite orders, each by more than any stated margin, and it's otherwise too close to tell if one is within that margin. Signs are counted likewise. A percentage is null where the mean size is within the margin. Agreement between methods doesn't show that they're right.", "quantities": [{"quantity": "the barrier for one neutral atom to pass through, from where it lands on the upper face (0 where it falls into the opening; a low one can hide a deep trap, as it leaves out the energy to get away), in eV", "methods_and_checks": ["Plane-wave PAW DFT in our DFT code, on a neutral, free-standing sheet. r²SCAN+rVV10 (in TaS₂ and NbS₂, rev-vdW-DF2) relaxed the minima and paths, which the learned potential PET-MAD-S 1.6 proposed, and the other functionals are single points at its structures. The barriers are unchecked, as we found no measured one for a metal's passage through a known opening. Against related measurements, mostly on supported sheets or bulk crystals, r²SCAN+rVV10 missed two of our marks. Taking a top under the free atom's energy plus 0.3 eV as passable, it gave 4 of 5 reported outcomes (3 of them inferred with DFT's help), but not the only one that was blocked, Au at bilayer silica. For K on graphene it gave a binding 46% (0.46 eV) stronger, and a height just over 7% lower, than those on graphite, against marks of 25% and 7%. It met our marks on 6 bond lengths in graphene's holes (1.2% off on average; 4 are EXAFS fits of N-doped carbon powders) and on adatoms' sites and magnetism (5 of 6 right, but not Co's site). The search can miss a lower path or minimum. A second one, with other random starts and twice the effort, moved 5 of 58 random cases' barriers by over 0.1 eV: one down by 0.4 eV (53%), and four up by 8 to 14%. Another learned potential led DFT to a barrier over 0.1 eV lower in 2 of 27 (by 4 to 5%), and to such a deeper minimum in 1 of 28 (by 7% of its binding). Cells about twice as large moved 10 barriers by 0.05 eV on average (1.5% of their mean, but 45% of the smallest), and their binding energies by up to 7%, though the cases that depend most on the k-mesh weren't among them. In 4 cases VASP, on the same structures, differed by up to 0.02 eV in the barrier (at most 8%) and up to 0.13 eV in the binding energy (29% of that one)."], "members": [{"member": "no defect", "r²SCAN+rVV10": 2.87, "HSE06+rVV10": 2.85, "rev-vdW-DF2": 2.69, "RPBE": 2.82}, {"member": "one S vacancy in the upper face", "note": "In r²SCAN+rVV10 the cell's moment is 0 μB at the upper landing and 3 at the top, so the barrier assumes that the spin changes freely on the way.", "r²SCAN+rVV10": 2.26, "HSE06+rVV10": 1.95, "rev-vdW-DF2": 2.29, "RPBE": 2.41}, {"member": "two S vacancies, one in each face and as close as they can be", "r²SCAN+rVV10": 1.2, "HSE06+rVV10": 1.21, "rev-vdW-DF2": 1.08, "RPBE": 1.26}], "agreement": {"margin": 0.1, "all methods": {"on_each_member's_sign": {"agree": 3, "disagree": 0}, "on_each_pair's_order": {"agree": 3, "disagree": 0}}, "HSE06+rVV10 against r²SCAN+rVV10": {"on_each_member's_sign": {"agree": 3, "disagree": 0}, "on_each_pair's_order": {"agree": 3, "disagree": 0}, "mean_difference": -0.107, "mean_absolute_difference_as_percent_of_the_mean_size": 5.4, "mean_absolute_difference_in_changes_between_members_as_percent_of_their_mean_size": 19.2}, "rev-vdW-DF2 against r²SCAN+rVV10": {"on_each_member's_sign": {"agree": 3, "disagree": 0}, "on_each_pair's_order": {"agree": 3, "disagree": 0}, "mean_difference": -0.09, "mean_absolute_difference_as_percent_of_the_mean_size": 5.2, "mean_absolute_difference_in_changes_between_members_as_percent_of_their_mean_size": 12.6}, "RPBE against r²SCAN+rVV10": {"on_each_member's_sign": {"agree": 3, "disagree": 0}, "on_each_pair's_order": {"agree": 3, "disagree": 0}, "mean_difference": 0.0533, "mean_absolute_difference_as_percent_of_the_mean_size": 4.1, "mean_absolute_difference_in_changes_between_members_as_percent_of_their_mean_size": 12.0}}}, {"quantity": "the atom's binding energy in the deepest minimum that was found at the opening with the sheet's atoms in their places, from the free atom (positive where it binds), in eV", "methods_and_checks": ["Plane-wave PAW DFT in our DFT code, on a neutral, free-standing sheet. r²SCAN+rVV10 (in TaS₂ and NbS₂, rev-vdW-DF2) relaxed the minima and paths, which the learned potential PET-MAD-S 1.6 proposed, and the other functionals are single points at its structures. The barriers are unchecked, as we found no measured one for a metal's passage through a known opening. Against related measurements, mostly on supported sheets or bulk crystals, r²SCAN+rVV10 missed two of our marks. Taking a top under the free atom's energy plus 0.3 eV as passable, it gave 4 of 5 reported outcomes (3 of them inferred with DFT's help), but not the only one that was blocked, Au at bilayer silica. For K on graphene it gave a binding 46% (0.46 eV) stronger, and a height just over 7% lower, than those on graphite, against marks of 25% and 7%. It met our marks on 6 bond lengths in graphene's holes (1.2% off on average; 4 are EXAFS fits of N-doped carbon powders) and on adatoms' sites and magnetism (5 of 6 right, but not Co's site). The search can miss a lower path or minimum. A second one, with other random starts and twice the effort, moved 5 of 58 random cases' barriers by over 0.1 eV: one down by 0.4 eV (53%), and four up by 8 to 14%. Another learned potential led DFT to a barrier over 0.1 eV lower in 2 of 27 (by 4 to 5%), and to such a deeper minimum in 1 of 28 (by 7% of its binding). Cells about twice as large moved 10 barriers by 0.05 eV on average (1.5% of their mean, but 45% of the smallest), and their binding energies by up to 7%, though the cases that depend most on the k-mesh weren't among them. In 4 cases VASP, on the same structures, differed by up to 0.02 eV in the barrier (at most 8%) and up to 0.13 eV in the binding energy (29% of that one)."], "members": [{"member": "no defect", "r²SCAN+rVV10": 2.16, "HSE06+rVV10": 1.88, "rev-vdW-DF2": 1.88, "RPBE": 1.3}, {"member": "one S vacancy in the upper face", "r²SCAN+rVV10": 2.33, "HSE06+rVV10": 1.96, "rev-vdW-DF2": 2.16, "RPBE": 1.34}, {"member": "two S vacancies, one in each face and as close as they can be", "r²SCAN+rVV10": 2.45, "HSE06+rVV10": 2.31, "rev-vdW-DF2": 2.22, "RPBE": 1.42}], "agreement": {"margin": 0.1, "all methods": {"on_each_member's_sign": {"agree": 3, "disagree": 0}, "on_each_pair's_order": {"agree": 1, "disagree": 0, "too_close_to_tell": 2}}, "HSE06+rVV10 against r²SCAN+rVV10": {"on_each_member's_sign": {"agree": 3, "disagree": 0}, "on_each_pair's_order": {"agree": 2, "disagree": 0, "too_close_to_tell": 1}, "mean_difference": -0.263, "mean_absolute_difference_as_percent_of_the_mean_size": 11.4, "mean_absolute_difference_in_changes_between_members_as_percent_of_their_mean_size": 79.3}, "rev-vdW-DF2 against r²SCAN+rVV10": {"on_each_member's_sign": {"agree": 3, "disagree": 0}, "on_each_pair's_order": {"agree": 2, "disagree": 0, "too_close_to_tell": 1}, "mean_difference": -0.227, "mean_absolute_difference_as_percent_of_the_mean_size": 9.8, "mean_absolute_difference_in_changes_between_members_as_percent_of_their_mean_size": 37.9}, "RPBE against r²SCAN+rVV10": {"on_each_member's_sign": {"agree": 3, "disagree": 0}, "on_each_pair's_order": {"agree": 1, "disagree": 0, "too_close_to_tell": 2}, "mean_difference": -0.96, "mean_absolute_difference_as_percent_of_the_mean_size": 41.5, "mean_absolute_difference_in_changes_between_members_as_percent_of_their_mean_size": 58.6}}}]}